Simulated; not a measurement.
{"series": "Responses to fields and strains: AlN with n Ca on cation sites and n Ti on cation sites, in a cell of 48 formula units, as a film at +3% strain", "what_changes": "the number n", "about": "These values are gathered from the members' own records, and the series may have further members that aren't given here. A pair of members is compared in the methods that have both. The methods disagree on it if two put it in opposite orders, each by more than any stated margin, and it's otherwise too close to tell if one is within that margin. Signs are counted likewise. A percentage is null where the mean size is within the margin. Agreement between methods doesn't show that they're right.", "quantities": [{"quantity": "the wurtzite phase's static permittivity along c", "methods_and_checks": ["DFT, for one domain at 0 K, from structures that the learned potential PET-MAD proposed. Each functional has its own relaxations. Against measurements, the static permittivity of stress-free cells in r²SCAN+rVV10 had errors of −35 to +15% (9 values) in AlN and its alloys."], "members": [{"member": "n = 0 (Al48N48)", "r²SCAN+rVV10": 9.77, "r²SCAN": 9.76, "PBEsol": 10.56, "LDA": 10.27}, {"member": "n = 4 (Al40Ca4Ti4N48)", "r²SCAN+rVV10": 12.28, "r²SCAN": 12.28, "PBEsol": 13.41, "LDA": 13.14}, {"member": "n = 8 (Al32Ca8Ti8N48)", "r²SCAN+rVV10": 13.3, "r²SCAN": 13.37, "PBEsol": 14.52, "LDA": 14.25}], "agreement": {"margin": 0.05, "all methods": {"on_each_member's_sign": {"agree": 3, "disagree": 0}, "on_each_pair's_order": {"agree": 3, "disagree": 0}}, "r²SCAN against r²SCAN+rVV10": {"on_each_member's_sign": {"agree": 3, "disagree": 0}, "on_each_pair's_order": {"agree": 3, "disagree": 0}, "mean_difference": 0.02, "mean_absolute_difference_as_percent_of_the_mean_size": 0.2, "mean_absolute_difference_in_changes_between_members_as_percent_of_their_mean_size": 2.3}, "PBEsol against r²SCAN+rVV10": {"on_each_member's_sign": {"agree": 3, "disagree": 0}, "on_each_pair's_order": {"agree": 3, "disagree": 0}, "mean_difference": 1.05, "mean_absolute_difference_as_percent_of_the_mean_size": 8.9, "mean_absolute_difference_in_changes_between_members_as_percent_of_their_mean_size": 12.2}, "LDA against r²SCAN+rVV10": {"on_each_member's_sign": {"agree": 3, "disagree": 0}, "on_each_pair's_order": {"agree": 3, "disagree": 0}, "mean_difference": 0.77, "mean_absolute_difference_as_percent_of_the_mean_size": 6.5, "mean_absolute_difference_in_changes_between_members_as_percent_of_their_mean_size": 12.7}}}, {"quantity": "the wurtzite phase's e33, in C/m²", "methods_and_checks": ["DFT, for one domain at 0 K, from structures that the learned potential PET-MAD proposed. Each functional has its own relaxations. Against measurements, the constants e of stress-free cells in r²SCAN+rVV10 had errors of −13 to +24% (14 values) in AlN and its alloys."], "members": [{"member": "n = 0 (Al48N48)", "r²SCAN+rVV10": 2.13, "r²SCAN": 2.08, "PBEsol": 2.25, "LDA": 2.32}, {"member": "n = 4 (Al40Ca4Ti4N48)", "r²SCAN+rVV10": 2.47, "r²SCAN": 2.4, "PBEsol": 2.67, "LDA": 2.79}, {"member": "n = 8 (Al32Ca8Ti8N48)", "r²SCAN+rVV10": 2.21, "r²SCAN": 2.1, "PBEsol": 2.43, "LDA": 2.6}], "agreement": {"margin": 0.015, "all methods": {"on_each_member's_sign": {"agree": 3, "disagree": 0}, "on_each_pair's_order": {"agree": 3, "disagree": 0}}, "r²SCAN against r²SCAN+rVV10": {"on_each_member's_sign": {"agree": 3, "disagree": 0}, "on_each_pair's_order": {"agree": 3, "disagree": 0}, "mean_difference": -0.0767, "mean_absolute_difference_as_percent_of_the_mean_size": 3.4, "mean_absolute_difference_in_changes_between_members_as_percent_of_their_mean_size": 17.6}, "PBEsol against r²SCAN+rVV10": {"on_each_member's_sign": {"agree": 3, "disagree": 0}, "on_each_pair's_order": {"agree": 3, "disagree": 0}, "mean_difference": 0.18, "mean_absolute_difference_as_percent_of_the_mean_size": 7.9, "mean_absolute_difference_in_changes_between_members_as_percent_of_their_mean_size": 29.4}, "LDA against r²SCAN+rVV10": {"on_each_member's_sign": {"agree": 3, "disagree": 0}, "on_each_pair's_order": {"agree": 3, "disagree": 0}, "mean_difference": 0.3, "mean_absolute_difference_as_percent_of_the_mean_size": 13.2, "mean_absolute_difference_in_changes_between_members_as_percent_of_their_mean_size": 58.8}}}, {"quantity": "the wurtzite phase's d33 with its plane clamped, in pm/V", "methods_and_checks": ["DFT, for one domain at 0 K, from structures that the learned potential PET-MAD proposed. Each functional has its own relaxations. Against measurements, the constants d of stress-free cells in r²SCAN+rVV10 had errors of −22 to +28% (9 values) in AlN and its alloys."], "members": [{"member": "n = 0 (Al48N48)", "r²SCAN+rVV10": 7.27, "r²SCAN": 7.08, "PBEsol": 8.55, "LDA": 8.44}, {"member": "n = 4 (Al40Ca4Ti4N48)", "r²SCAN+rVV10": 11.22, "r²SCAN": 10.76, "PBEsol": 13.85, "LDA": 14.11}, {"member": "n = 8 (Al32Ca8Ti8N48)", "r²SCAN+rVV10": 11.88, "r²SCAN": 11.19, "PBEsol": 15.01, "LDA": 15.79}], "agreement": {"margin": 0.05, "all methods": {"on_each_member's_sign": {"agree": 3, "disagree": 0}, "on_each_pair's_order": {"agree": 3, "disagree": 0}}, "r²SCAN against r²SCAN+rVV10": {"on_each_member's_sign": {"agree": 3, "disagree": 0}, "on_each_pair's_order": {"agree": 3, "disagree": 0}, "mean_difference": -0.447, "mean_absolute_difference_as_percent_of_the_mean_size": 4.4, "mean_absolute_difference_in_changes_between_members_as_percent_of_their_mean_size": 10.8}, "PBEsol against r²SCAN+rVV10": {"on_each_member's_sign": {"agree": 3, "disagree": 0}, "on_each_pair's_order": {"agree": 3, "disagree": 0}, "mean_difference": 2.35, "mean_absolute_difference_as_percent_of_the_mean_size": 23.2, "mean_absolute_difference_in_changes_between_members_as_percent_of_their_mean_size": 40.1}, "LDA against r²SCAN+rVV10": {"on_each_member's_sign": {"agree": 3, "disagree": 0}, "on_each_pair's_order": {"agree": 3, "disagree": 0}, "mean_difference": 2.66, "mean_absolute_difference_as_percent_of_the_mean_size": 26.2, "mean_absolute_difference_in_changes_between_members_as_percent_of_their_mean_size": 59.4}}}, {"quantity": "the wurtzite phase's thickness coupling kt², in %", "methods_and_checks": ["DFT, for one domain at 0 K, from structures that the learned potential PET-MAD proposed. Each functional has its own relaxations. Against measurements, the coupling of stress-free cells in r²SCAN+rVV10 had errors of −4 to +94% (7 values) in AlN and its alloys."], "members": [{"member": "n = 0 (Al48N48)", "r²SCAN+rVV10": 15.2, "r²SCAN": 14.6, "PBEsol": 17.1, "LDA": 17.7}, {"member": "n = 4 (Al40Ca4Ti4N48)", "r²SCAN+rVV10": 20.3, "r²SCAN": 19.2, "PBEsol": 23.8, "LDA": 25.3}, {"member": "n = 8 (Al32Ca8Ti8N48)", "r²SCAN+rVV10": 18.2, "r²SCAN": 16.6, "PBEsol": 22.1, "LDA": 24.6}], "agreement": {"margin": 0.15, "all methods": {"on_each_member's_sign": {"agree": 3, "disagree": 0}, "on_each_pair's_order": {"agree": 3, "disagree": 0}}, "r²SCAN against r²SCAN+rVV10": {"on_each_member's_sign": {"agree": 3, "disagree": 0}, "on_each_pair's_order": {"agree": 3, "disagree": 0}, "mean_difference": -1.1, "mean_absolute_difference_as_percent_of_the_mean_size": 6.1, "mean_absolute_difference_in_changes_between_members_as_percent_of_their_mean_size": 19.6}, "PBEsol against r²SCAN+rVV10": {"on_each_member's_sign": {"agree": 3, "disagree": 0}, "on_each_pair's_order": {"agree": 3, "disagree": 0}, "mean_difference": 3.1, "mean_absolute_difference_as_percent_of_the_mean_size": 17.3, "mean_absolute_difference_in_changes_between_members_as_percent_of_their_mean_size": 39.2}, "LDA against r²SCAN+rVV10": {"on_each_member's_sign": {"agree": 3, "disagree": 0}, "on_each_pair's_order": {"agree": 3, "disagree": 0}, "mean_difference": 4.63, "mean_absolute_difference_as_percent_of_the_mean_size": 25.9, "mean_absolute_difference_in_changes_between_members_as_percent_of_their_mean_size": 76.5}}}, {"quantity": "the wurtzite phase's C33, in GPa", "methods_and_checks": ["DFT, for one domain at 0 K, from structures that the learned potential PET-MAD proposed. Each functional has its own relaxations. Against measurements, the stiffness of stress-free cells in r²SCAN+rVV10 had errors of −16 to +14% (19 values) in AlN and its alloys."], "members": [{"member": "n = 0 (Al48N48)", "r²SCAN+rVV10": 293.0, "r²SCAN": 294.0, "PBEsol": 264.0, "LDA": 275.0}, {"member": "n = 4 (Al40Ca4Ti4N48)", "r²SCAN+rVV10": 220.0, "r²SCAN": 223.0, "PBEsol": 193.0, "LDA": 198.0}, {"member": "n = 8 (Al32Ca8Ti8N48)", "r²SCAN+rVV10": 186.0, "r²SCAN": 188.0, "PBEsol": 162.0, "LDA": 165.0}], "agreement": {"margin": 1.5, "all methods": {"on_each_member's_sign": {"agree": 3, "disagree": 0}, "on_each_pair's_order": {"agree": 3, "disagree": 0}}, "r²SCAN against r²SCAN+rVV10": {"on_each_member's_sign": {"agree": 3, "disagree": 0}, "on_each_pair's_order": {"agree": 3, "disagree": 0}, "mean_difference": 2.0, "mean_absolute_difference_as_percent_of_the_mean_size": 0.9, "mean_absolute_difference_in_changes_between_members_as_percent_of_their_mean_size": 1.9}, "PBEsol against r²SCAN+rVV10": {"on_each_member's_sign": {"agree": 3, "disagree": 0}, "on_each_pair's_order": {"agree": 3, "disagree": 0}, "mean_difference": -26.7, "mean_absolute_difference_as_percent_of_the_mean_size": 11.4, "mean_absolute_difference_in_changes_between_members_as_percent_of_their_mean_size": 4.7}, "LDA against r²SCAN+rVV10": {"on_each_member's_sign": {"agree": 3, "disagree": 0}, "on_each_pair's_order": {"agree": 3, "disagree": 0}, "mean_difference": -20.3, "mean_absolute_difference_as_percent_of_the_mean_size": 8.7, "mean_absolute_difference_in_changes_between_members_as_percent_of_their_mean_size": 3.7}}}]}